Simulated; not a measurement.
{"series": "Capture at the levels of Mn_Hf in Hf₀.₅Zr₀.₅O₂ in hafnia's polar orthorhombic form, with Hf and Zr in alternate (001) planes", "what_changes": "the charge", "about": "These values are gathered from the members' own records, and the series may have further members that aren't given here. A pair of members is compared in the methods that have both. The methods disagree on it if two put it in opposite orders, each by more than any stated margin, and it's otherwise too close to tell if one is within that margin. Signs are counted likewise. A percentage is null where the mean size is within the margin. Agreement between methods doesn't show that they're right.", "quantities": [{"quantity": "the level above the valence band, in eV", "methods_and_checks": ["DFT, in supercells of 120 to 224 sites, with the screened hybrid HSE06, r²SCAN with 1/ε∞ of exact exchange (DD-r²SCAN), the middle-range hybrid HISS and plain r²SCAN. Each has its own band edges and its own curves, along the line between the two charges' minima. A small v is a vacancy. HSE06's levels passed their lab check, missing 55 measured ones, mostly in Si, Ge and GaN, by 0.13 eV on average (10% of the gap), while HISS's and r²SCAN's failed it. HSE06's differences within a host missed by 0.14 eV, nearly their own mean size, its only three in oxides were about 0.4 eV too shallow, and no gate oxide or silicon nitride was checked."], "members": [{"member": "(+1/0)", "note": "Its own record has further notes.", "HSE06": 0.86, "DD-r²SCAN": 1.28, "HISS": 1.43, "r²SCAN": 0.17}, {"member": "(0/-1)", "HSE06": 1.81, "DD-r²SCAN": 2.08, "HISS": 1.99, "r²SCAN": 1.62}, {"member": "(-1/-2)", "HSE06": 2.71, "DD-r²SCAN": 2.98, "HISS": 3.07, "r²SCAN": 2.35}], "agreement": {"margin": 0.03, "all methods": {"on_each_member's_sign": {"agree": 3, "disagree": 0}, "on_each_pair's_order": {"agree": 3, "disagree": 0}}, "DD-r²SCAN against HSE06": {"on_each_member's_sign": {"agree": 3, "disagree": 0}, "on_each_pair's_order": {"agree": 3, "disagree": 0}, "mean_difference": 0.32, "mean_absolute_difference_as_percent_of_the_mean_size": 17.8, "mean_absolute_difference_in_changes_between_members_as_percent_of_their_mean_size": 8.1}, "HISS against HSE06": {"on_each_member's_sign": {"agree": 3, "disagree": 0}, "on_each_pair's_order": {"agree": 3, "disagree": 0}, "mean_difference": 0.37, "mean_absolute_difference_as_percent_of_the_mean_size": 20.6, "mean_absolute_difference_in_changes_between_members_as_percent_of_their_mean_size": 21.1}, "r²SCAN against HSE06": {"on_each_member's_sign": {"agree": 3, "disagree": 0}, "on_each_pair's_order": {"agree": 3, "disagree": 0}, "mean_difference": -0.413, "mean_absolute_difference_as_percent_of_the_mean_size": 23.0, "mean_absolute_difference_in_changes_between_members_as_percent_of_their_mean_size": 27.0}}}, {"quantity": "the mean of the two charges' relaxation energies, in eV", "methods_and_checks": ["DFT, in supercells of 120 to 224 sites, with the screened hybrid HSE06, r²SCAN with 1/ε∞ of exact exchange (DD-r²SCAN), the middle-range hybrid HISS and plain r²SCAN. Each has its own band edges and its own curves, along the line between the two charges' minima. A small v is a vacancy. These missed their lab check: 20 in HSE06, mostly in GaN, were too large by 0.17 eV on average (53% of their mean), as an offset and not a factor, though changes within a host were good to 28%."], "members": [{"member": "(+1/0)", "note": "Its own record has further notes. r²SCAN's rests on an extended curve.", "HSE06": 1.12, "DD-r²SCAN": 1.2, "r²SCAN": 0.86}, {"member": "(0/-1)", "HSE06": 1.44, "DD-r²SCAN": 1.46, "HISS": 1.55, "r²SCAN": 1.31}, {"member": "(-1/-2)", "HSE06": 1.46, "DD-r²SCAN": 1.49, "HISS": 1.63, "r²SCAN": 1.26}]}, {"quantity": "the classical barrier to capturing an electron, in eV, where the level is in the gap and the curves give one under 2.5", "methods_and_checks": ["DFT, in supercells of 120 to 224 sites, with the screened hybrid HSE06, r²SCAN with 1/ε∞ of exact exchange (DD-r²SCAN), the middle-range hybrid HISS and plain r²SCAN. Each has its own band edges and its own curves, along the line between the two charges' minima. A small v is a vacancy. These missed their lab check: half of 16 in HSE06 were 0.12 to 2.3 eV where the measured activation energy is under 0.09, so a high one doesn't show that the real capture is slow."], "members": [{"member": "(+1/0)", "note": "Its own record has further notes. HSE06's is over 2.5."}, {"member": "(0/-1)", "note": "HSE06's, DD-r²SCAN's, HISS's and r²SCAN's rest on an extended curve."}, {"member": "(-1/-2)", "note": "HSE06's and r²SCAN's rest on an extended curve."}]}, {"quantity": "the classical barrier to capturing a hole, in eV, where the level is in the gap and the curves give one under 2.5", "methods_and_checks": ["DFT, in supercells of 120 to 224 sites, with the screened hybrid HSE06, r²SCAN with 1/ε∞ of exact exchange (DD-r²SCAN), the middle-range hybrid HISS and plain r²SCAN. Each has its own band edges and its own curves, along the line between the two charges' minima. A small v is a vacancy. These missed their lab check: half of 16 in HSE06 were 0.12 to 2.3 eV where the measured activation energy is under 0.09, so a high one doesn't show that the real capture is slow."], "members": [{"member": "(+1/0)", "note": "Its own record has further notes. DD-r²SCAN's, HISS's and r²SCAN's rest on an extended curve.", "HSE06": 0.01, "DD-r²SCAN": 0.0, "HISS": 0.0}, {"member": "(0/-1)", "HSE06": 0.08, "r²SCAN": 0.06}, {"member": "(-1/-2)", "note": "HSE06's, DD-r²SCAN's, HISS's and r²SCAN's rest on an extended curve."}]}]}